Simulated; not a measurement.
{"series": "3 layers of H-MoTe₂, stacked as AbA BcB CaC", "what_changes": "the density of added electrons", "about": "These values are gathered from the members' own records, and the series may have further members that aren't given here. A pair of members is compared in the methods that have both. The methods disagree on it if two put it in opposite orders, each by more than any stated margin, and it's otherwise too close to tell if one is within that margin. Signs are counted likewise. A percentage is null where the mean size is within the margin. Agreement between methods doesn't show that they're right.", "quantities": [{"quantity": "the potential's step in the stack, in mV", "methods_and_checks": ["Plane-wave PAW DFT in VASP, for free-standing layers with static nuclei, each in its method's own structure. Each layer's type of structure is assumed, and it may never have been made in that form. A stacking's letters are its planes' sites from the bottom, with capitals for the anions and a space between layers. A step is the electrostatic potential in the vacuum above less that below. With carriers, r²SCAN+rVV10's steps are 38% off those measured in bilayers over one gate, and mostly too high. The atoms are held."], "members": [{"member": "−3×10¹³ electrons/cm²", "r²SCAN+rVV10": -17.1, "rev-vdW-DF2": -30.2, "rev-vdW-DF2 with spin–orbit coupling": -22.3, "LDA": -64.8}, {"member": "−1×10¹³ electrons/cm²", "r²SCAN+rVV10": -52.3, "rev-vdW-DF2": -73.2, "rev-vdW-DF2 with spin–orbit coupling": -54.6, "LDA": -104.4}, {"member": "−0.3×10¹³ electrons/cm²", "r²SCAN+rVV10": -85.6, "rev-vdW-DF2": -102.1, "rev-vdW-DF2 with spin–orbit coupling": -92.8, "LDA": -127.3}, {"member": "0×10¹³ electrons/cm²", "r²SCAN+rVV10": -105.0, "rev-vdW-DF2": -117.1, "rev-vdW-DF2 with spin–orbit coupling": -118.9, "LDA": -139.2}, {"member": "+0.3×10¹³ electrons/cm²", "r²SCAN+rVV10": -87.6, "rev-vdW-DF2": -107.6, "rev-vdW-DF2 with spin–orbit coupling": -109.2, "LDA": -130.4}, {"member": "+1×10¹³ electrons/cm²", "r²SCAN+rVV10": -58.4, "rev-vdW-DF2": -87.7, "rev-vdW-DF2 with spin–orbit coupling": -88.9, "LDA": -111.3}, {"member": "+3×10¹³ electrons/cm²", "r²SCAN+rVV10": -24.8, "rev-vdW-DF2": -46.4, "rev-vdW-DF2 with spin–orbit coupling": -47.0, "LDA": -68.6}], "agreement": {"margin": 0.5, "all methods": {"on_each_member's_sign": {"agree": 7, "disagree": 0}, "on_each_pair's_order": {"agree": 21, "disagree": 0}}, "rev-vdW-DF2 against r²SCAN+rVV10": {"on_each_member's_sign": {"agree": 7, "disagree": 0}, "on_each_pair's_order": {"agree": 21, "disagree": 0}, "mean_difference": -19.1, "mean_absolute_difference_as_percent_of_the_mean_size": 31.0, "mean_absolute_difference_in_changes_between_members_as_percent_of_their_mean_size": 17.3}, "rev-vdW-DF2 with spin–orbit coupling against r²SCAN+rVV10": {"on_each_member's_sign": {"agree": 7, "disagree": 0}, "on_each_pair's_order": {"agree": 21, "disagree": 0}, "mean_difference": -14.7, "mean_absolute_difference_as_percent_of_the_mean_size": 23.9, "mean_absolute_difference_in_changes_between_members_as_percent_of_their_mean_size": 31.5}, "LDA against r²SCAN+rVV10": {"on_each_member's_sign": {"agree": 7, "disagree": 0}, "on_each_pair's_order": {"agree": 21, "disagree": 0}, "mean_difference": -45.0, "mean_absolute_difference_as_percent_of_the_mean_size": 73.2, "mean_absolute_difference_in_changes_between_members_as_percent_of_their_mean_size": 19.4}}}]}